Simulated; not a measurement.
{"formula": "La3CoRu", "space_group": "P2_1/m", "property": "Mössbauer parameters", "of": {"nucleus": "99Ru"}, "method": {"name": "r²SCAN", "program": "dft", "known_error": "In our tests its isomer shifts missed 11 measured ones by 0.06 mm/s on average, of a range of 1.9."}, "notes": ["The parameters are for atoms at rest. Velocities are for the γ ray of 89.4 keV. The coupling is eQVzz, for the excited level's tabulated quadrupole moment Q of +231 mb (Stone, IAEA, INDC(NDS)-0833, 2021).", "The hyperfine field rests on the calculated magnetic order, leaves out its orbital and dipolar parts, which can be as large, and isn't given as a value. In our tests on two oxides, with parallel spins, it was 0.9 and 2.9 times the measured one.", "The isomer shift is against Ru metal, from the density at the nucleus by a straight line that is fitted to the measured shifts of 11 sites. Four of those are complex ions, which we calculated in salts of our own choice. We haven't compared this nucleus's calculated couplings with measured ones.", "The gradients are those of the magnetic state, whose order, uneven filling of the orbitals or slight distortion can give a site a gradient or an asymmetry that the structure's symmetry forbids.", "Where the asymmetry is near 1, the signs and Vzz's axis say little.", "The remaining notes are on the crystal's structure and ground state.", "r²SCAN puts the magnetic metals Cr, Fe and Co too low in energy beside many of their compounds, so one that has been made can seem unstable, most of all where that element is among its competing phases.", "r²SCAN can give a metal moments that are too large, or that the real one lacks, and can choose the wrong order."], "caution": "The crystal's structure or ground state is in some doubt; see the notes after the results.", "structure": {"cell": {"a": 7.151, "b": 4.659, "c": 8.401, "beta": 114.73}, "sites": [["La", "2e", 0.0407, 0.25, 0.3591], ["La", "2e", 0.3035, 0.25, 0.9517], ["La", "2e", 0.594, 0.25, 0.6873], ["Co", "2e", 0.9876, 0.25, -0.0121], ["Ru", "2e", 0.6935, 0.25, 0.3613]], "relaxed_in": "r²SCAN", "starting_structure": "a calculated one from the Alexandria database"}, "values": {"sites": {"Ru": {"isomer_shift_mm_per_s": 0.1, "quadrupole_coupling_mm_per_s": 1.04, "Vzz_1e21_V_per_m2": 13.4, "asymmetry": 0.81, "Vzz_axis": "along a (towards a neighbouring La)", "contact_hyperfine_field_T": null}}}, "ground_state": {"method": "r²SCAN", "program": "dft", "energy_above_hull_meV_per_atom": 82, "magnetic_order": "antiferromagnetic", "kind_of_order_is_decided_in_this_method": false}, "notes_on_the_results": {"notes": ["At Ru the calculation gives a contact hyperfine field of size 0.6 T.", "By Löwdin's projections, Ru's d orbitals hold 7.51 electrons, and dxy + dx²−y² − (dxz + dyz)/2 − dz² is +0.09, with z along the axis of Vzz. These counts move charge from anions to cations, so they compare only between sites with like neighbours, and to about 0.03 electron. A positive imbalance makes Vzz more positive, but uneven p orbitals, which aren't counted, often outweigh it.", "The remaining notes are on the crystal's structure and ground state.", "The magnetic order is undecided, since the lowest states are too close to rank with confidence."]}, "run_times": {"this_property": ["r²SCAN single point with electric field gradients, 2 runs (20 atoms, spin-polarised): 1.7 min (180 k-points) and 2.4 min (392 k-points) on 16 vCPUs (AMD EPYC).", "r²SCAN single point (20 atoms, 180 k-points, spin-polarised): 77 s on 16 vCPUs (AMD EPYC).", "Together these used 87 vCPU-minutes."]}}